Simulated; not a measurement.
{"step": "CH3C(C)CHC(CH)CH3* + O* → CH3C(C)CHC(C)CH3* + OH*", "face": "Ru(0001)", "about": "Part of a network of reactions for the thermal atomic layer deposition of Ru on itself. The slab was cut from the crystal at rev-vdW-DF2's lattice (a = 2.711, c = 4.276 Å), and is 6.4 Å thick, with its lowest 50% of atoms held. In rev-vdW-DF2's tests of this slab with Cl, CO and an adatom, a finer k-mesh than the energies' moved an energy of adsorption by up to 0.01 eV (0.5%), a wider cell (where the site was the same) by 0.01 eV (0.6%), and more held layers by 0.07 eV (3.3%), where the percentages are of those energies' mean size.", "method": "Plane-wave PAW DFT in our DFT code. rev-vdW-DF2 made the structures and vibrations, from starts that learned potentials proposed, and r²SCAN+rVV10, optB88-vdW and RPBE are single points on those structures. optB88-vdW is close kin to rev-vdW-DF2, so their agreement shows little, and RPBE has no dispersion, so it binds large fragments too weakly. A star marks what is adsorbed. Each fragment is alone in its cell on a clean face, where a film that grows is crowded and rough. Energies are electronic, with no zero-point energy unless they say so. The slab is Ru64, with its lowest 32 atoms held, in a cell of 1.02 nm² by 25 Å, with a dipole correction. Its k-mesh is 2×2 shifted for structures and 3×3 shifted for energies, which are extrapolated from a Gaussian smearing of 0.2 eV. Each energy had a search for lower electronic states. rev-vdW-DF2's also tested for a magnet, and the other methods have spin only where it found one. Wavenumbers are with the slab held still, so by the reduced mass the stretch of a bond to one of its atoms is too low, by up to about half where that atom is much the lighter. Reactants and products are each at their lowest found, and apart, from runs that aren't among those timed here. Atoms count as bonded within 1.22 times the sum of their covalent radii plus 0.1 Å, and hollows of different stacking aren't told apart.", "search": "The learned potential PET-MAD began 18 scans and 40 guesses with the bonds half made, and refined the lowest, which it also tried at 24 other places. Another learned potential climbed from 32 copies of the lowest tops. DFT tried 1 of the lowest paths, and a lower one may exist. Moves between sites and conformers are taken to be faster than the step. One calculator jumped between all these structures, which is the likely cause of any warning on its trajectory's energy.", "known_errors": ["Against 15 barriers of small molecules on Ru, Rh, Ir and NiAl, derived from measurements (three are those of functionals that match molecular beams, one of them RPBE), the mean absolute error was 0.41 eV (46% of the mean size) in rev-vdW-DF2, 0.50 (55%) in r²SCAN+rVV10, 0.35 (39%) in optB88-vdW and 0.16 (18%) in RPBE. On average rev-vdW-DF2 put the 7 from the gas 0.56 eV (77%) too low, the 5 splittings on the surface 0.29 eV (31%) too low and the 3 recombinations 0.28 eV (22%) too high. In rev-vdW-DF2, 29 differences between them of over 0.2 eV (0.87 on average) were 58% off, and 86% had the right sign. So rev-vdW-DF2 missed our pass mark (0.2 eV and 25%, with differences under 50% off and 85% right in sign). RPBE met it. Trends between faces are barely tested. No measured case had a halogen, a precursor or a large ligand, or was on Mo or a silicide.", "A random 162 steps were searched again on PET-MAD alone, about three times as hard and from another seed. In rev-vdW-DF2 its top was over 0.1 eV lower (about 14% of a typical barrier) in 24, and that much higher in 11. Only 10 of the lower ones were converged saddles that lead to the products, and those were at most 0.5 eV lower.", "As a test of the program alone, VASP made r²SCAN+rVV10 single points on the same structures for 1099 steps of smaller fragments without spin. Its barriers differed from our DFT code's by a mean 0.004 eV (0.6% of their mean size), and by at most 0.03."], "outcome": "The top is a saddle that was converged on DFT's forces, with a negative curvature along its mode. DFT relaxations from its two sides gave the structures before and after it. Those could stop at 0.05 eV/Å, so either may be a shelf and no true minimum.", "top_above_the_reactants_eV": {"rev-vdW-DF2": 1.4, "r²SCAN+rVV10": 1.53, "optB88-vdW": 1.43, "RPBE": 1.39, "range": "0.14 eV, 10% of their mean size (0.13 eV without RPBE)"}, "reaction_energy_eV": {"rev-vdW-DF2": 0.33, "r²SCAN+rVV10": 0.36, "optB88-vdW": 0.31, "RPBE": 0.27, "range": "0.09 eV, 28% of their mean size (0.05 eV without RPBE)", "signs": "agree"}, "rates": {"about": "By transition-state theory, at kT/h over the highest in free energy of the top and the two sides, with no tunnelling, diffusion or count of equivalent paths. Where two fragments meet, a constant is per site, and is to be multiplied by both coverages. The adsorbate's atoms vibrate harmonically on a rigid slab, with imaginary modes and those under 50 cm⁻¹ raised to that, which understates the entropy of what is loosely bound.", "°C": [200, 300, 400], "forward": {"rev-vdW-DF2_zero_point_change_to_the_top_eV": -0.13, "rev-vdW-DF2_prefactor_over_the_top_at_300_°C_per_s": "1.6e+13", "log10_rate_constant_per_s": {"rev-vdW-DF2": [-0.4, 2.0, 3.8], "r²SCAN+rVV10": [-1.8, 0.9, 2.8], "optB88-vdW": [-0.8, 1.7, 3.5], "RPBE": [-0.3, 2.1, 3.8], "range": [1.5, 1.2, 1.0], "range_without_RPBE": [1.4, 1.1, 1.0]}}, "backward": {"rev-vdW-DF2_zero_point_change_to_the_top_eV": -0.14, "rev-vdW-DF2_prefactor_over_the_top_at_300_°C_per_s": "3.9e+12", "log10_rate_constant_per_s": {"rev-vdW-DF2": [2.6, 4.3, 5.6], "r²SCAN+rVV10": [1.6, 3.5, 4.9], "optB88-vdW": [2.1, 3.9, 5.2], "RPBE": [2.1, 3.9, 5.2], "range": [1.0, 0.8, 0.7], "range_without_RPBE": [1.0, 0.8, 0.7]}}}, "in_rev-vdW-DF2": {"apart": {"CH3C(C)CHC(CH)CH3*": "C to 3 Ru (×2); C to 1 Ru (×3); H to 1 Ru", "O*": "O to 3 Ru", "CH3C(C)CHC(C)CH3*": "C to 3 Ru (×2); C to 1 Ru (×2)", "OH*": "O to 3 Ru"}, "along_the_path": {"before": {"eV_against_the_top_on_the_structures_mesh": -1.04, "parting_C10–H11_Å": 1.12, "forming_H11–O16_Å": 2.31, "bonded": "C to 3 Ru (×2); C to 1 Ru (×3); O to 3 Ru"}, "top": {"eV_against_the_top_on_the_structures_mesh": 0.0, "parting_C10–H11_Å": 1.47, "forming_H11–O16_Å": 1.29, "bonded": "C to 3 Ru (×2); C to 1 Ru (×2); H to 1 Ru; O to 3 Ru"}, "after": {"eV_against_the_top_on_the_structures_mesh": -0.95, "parting_C10–H11_Å": 4.14, "forming_H11–O16_Å": 0.97, "bonded": "C to 3 Ru (×2); C to 1 Ru (×2); O to 3 Ru"}}, "at_the_top": {"bonds_to_the_slab_Å": {"C1–Ru(s)": [1.98, 2.0, 2.1], "C2–Ru(s)": [2.23], "C9–Ru(s)": [2.22], "C10–Ru(s)": [2.01, 2.09, 2.17], "H11–Ru(s)": [1.94], "O16–Ru(s)": [2.04, 2.15, 2.19]}, "own_bonds_Å": {"C1–C2": 1.43, "C2–C3": 1.51, "C2–C7": 1.44, "C7–C9": 1.44, "C9–C10": 1.44, "C9–C12": 1.51}, "bader_charge_e": -1.57, "bader_charges_e": {"C1": -0.48, "C2": -0.06, "C3": 0.03, "C7": -0.07, "C9": -0.06, "C10": -0.55, "C12": 0.03, "O16": -0.93}, "work_function_eV": {"clean": 5.3, "with_it": 4.42}, "d_band_centre_of_the_bonded_atoms_when_clean_eV": -1.46, "largest_move_of_a_slab_atom_Å": 0.12, "wavenumbers_cm-1": "1583i 114 124 138 168 200 208 239 265 272 282 335 373 436 449 456 478 524 568 597 666 804 860 900 908 982 992 1008 1009 1170 1202 1286 1318 1348 1352 1382 1408 1412 1416 1427 1430 2910 2910 2970 2975 2995 2996 3023", "structure_Å": "C1 0.00 0.00 1.31; C2 -0.09 1.11 2.22; C3 1.06 1.53 3.10; H4 2.02 1.21 2.68; H5 1.08 2.62 3.23; H6 0.95 1.07 4.10; C7 -1.37 1.73 2.41; H8 -1.35 2.67 2.97; C9 -2.67 1.13 2.24; C10 -2.76 -0.05 1.42; H11 -3.53 -1.25 1.78; C12 -3.78 1.58 3.15; H13 -4.76 1.22 2.78; H14 -3.63 1.17 4.17; H15 -3.82 2.67 3.22; O16 -4.02 -2.39 1.45; Ru(s) -1.41 -0.77 0.12; Ru(s) 1.35 -0.77 0.08; Ru(s) -0.06 1.69 0.06; Ru(s) -2.80 1.66 0.08; Ru(s) -4.19 -0.71 0.04; Ru(s) -5.50 -3.08 0.06; Ru(s) -2.73 -3.13 0.06"}}, "run_times": ["a search for a fragment's poses with the learned potential PET-MAD (79 atoms): 239 s on 16 vCPUs (AMD EPYC).", "a search for a step's saddles with the learned potential PET-MAD (80 atoms): 1,199 s on 16 vCPUs (AMD EPYC).", "rev-vdW-DF2 search for a saddle and its ends in our DFT code, with the learned potential PET-MAD choosing the steps (80 atoms): 495 s on 16 vCPUs (AMD EPYC).", "rev-vdW-DF2 relaxation of a slab in our DFT code (64 atoms): 29 s on 16 vCPUs (AMD EPYC).", "rev-vdW-DF2 single point on a slab in our DFT code, with a search for lower electronic states, 3 runs (64 to 80 atoms): 18 to 319 s each on 16 vCPUs (AMD EPYC).", "r²SCAN+rVV10 single point on a slab in our DFT code, with a search for lower electronic states, 2 runs (64 to 80 atoms): 115 to 140 s each on 16 vCPUs (AMD EPYC).", "optB88-vdW single point on a slab in our DFT code, with a search for lower electronic states, 2 runs (64 to 80 atoms): 35 to 54 s each on 16 vCPUs (AMD EPYC).", "RPBE single point on a slab in our DFT code, with a search for lower electronic states, 2 runs (64 to 80 atoms): 31 to 44 s each on 16 vCPUs (AMD EPYC).", "searches for saddles and their ends with a learned potential, and not DFT (80 atoms): 26 s on one shared H100.", "rev-vdW-DF2 force constants of an adsorbate by finite differences in our DFT code, 3 runs (80 atoms): 345 to 483 s each on 16 vCPUs (AMD EPYC)."]}